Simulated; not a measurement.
{"film": "amorphous In–Ga oxide (In:Ga = 2:1)", "defect": "an added O₂ molecule", "series": "O₂ molecules in amorphous In–Ga oxide (In:Ga = 2:1), from site to site", "method": "Plane-wave PAW DFT in our DFT code, at the one k-point (¼, ¼, ¼) and at the film's own fixed lattice. r²SCAN found the structures, with the middle of a smooth cutoff at 330 eV in the searches and then at 540 eV. HSE06, DD-PBE0 and HISS are single points at those structures, at 510 eV. DD-PBE0 has 1/ε∞ = 0.259 of exact exchange, by the film's calculated ε∞, and HISS is a double range-separated hybrid. An even number of electrons was relaxed without spin, and then tested for a lower magnetic state in r²SCAN, but not in the hybrids. \"HSE06, relaxed\" is no single point, but has each structure converged again in HSE06. At each charge DFT relaxed starting structures about the site. Where a first round of those gave a form of the wanted sort, with an even number of electrons, a learned potential proposed more. The lowest form of that sort was taken, which needn't be the lowest in the cell. Where hops were searched, it then settled, step by step, into any lower minimum that it reaches with its charge kept, either over less than 0.2 eV or, if that minimum is no hop away, by a way no higher than its lowest hop. The film wasn't annealed about it. The two added O stay bonded: as a molecule at 0, a superoxide at −1 and a peroxide at −2. Unlike other even forms, the molecule was relaxed with spin, as a triplet, and has to keep at least 1.4 of its spin of 2 on its own atoms. Two separate added O may lie lower, and so may the charge −4, as two oxide ions. The first starts lay within about 3.5 Å of the chosen O, and were followed wherever they relaxed to. No dispersion correction was added, which would lower a molecule's energy in the film. Its turning and rattling are treated as harmonic vibrations, which is crude in a wide void. A formation energy has the Fermi level at the same method's conduction edge, counts O from ½O₂ at rest, and has Kumagai and Oba's correction for a charge's images. A level (q/q′) is the Fermi level at which those charges' lowest forms tie. Unless they say otherwise, levels are counted from the same method's conduction edge in the perfect cell, with its atoms at rest, so a positive one is in the band. The valence edge is that cell's highest filled level, and a level under it means that the holes would rather be in the band. Two charges' forms may lie at different places, and what is calculated from both then includes the energy of that move. The edges are from a 2×2×2 mesh through Γ. Electrons that spread over more than a quarter of the atoms are the band's, and give no value. Atoms' charges and spins, lengths and harmonic wavenumbers are r²SCAN's, the last with all but the defect's own atoms held. A free energy adds the ideal gases, those atoms' modes and an O₂'s spin states, less the chosen O's three modes for each O of the film that those atoms include or replace, and no other change in the film's vibrations or edges. To see whether the glass itself had relaxed, each of r²SCAN's forms was undone and relaxed, which can miss a gain. A form one hop away wasn't, and may include one. It's the end of a hop that was recorded, and others may end lower. In, Ga and Zn count as bonded to O, F or N within 2.65, 2.35 and 2.5 Å, and to Cl within 0.35 more. Two anions are bonded within 2.1 Å, or 2.3 with Cl. A metal's count of O leaves out an added O₂. Its bond to O is broken or made if it passes that length by 0.15 Å on both sides. Coordinates are in Å from the middle of the defect's anions, or from the O that has most of a lone hole, as are a form's distances to the chosen site and to other forms. The film's change leaves out any atom that is added or taken out, with its bonds.", "film's_making": "The film is modelled by 8 cubic, periodic and stoichiometric cells of 180 atoms, with no surface and no hydrogen of their own. A learned potential cooled each from a melt, at 10 K/ps from 1,900 to 700 K, at no pressure. r²SCAN relaxed the cells to zero pressure, though a cube keeps a shear stress of about 1 GPa, and aged them: it put a vacancy (neutral, and +2) or a proton at each O, or a hydride beside each metal atom, relaxed, undid that and relaxed again, and kept any form that was over 0.04 eV lower with no O–O or metal–metal bond. A wider search can still find lower ones. A sputtered or ALD film isn't made so, and its structure may differ.", "known_errors": "At 30 sites of ten such defects in three compositions, r²SCAN's search was repeated with up to twice the starts and other random shakes. Of their 55 forms, 51 kept their energy within 0.05 eV. The other four differed by 0.3 to 0.5 eV (20 to 35% of r²SCAN's mean gap), two each way, so a search can miss a lower form. In cells four times as large, relaxed again in r²SCAN at the lower cutoff and with no new search, 55 formation energies moved by 0.13 eV, and 39 levels by 0.12 (root mean squares; both about 9% of that gap). Those of charged added O, of two holes and of two trapped electrons moved by up to 0.5. At the same structures, 16 r²SCAN levels differed in VASP by 0.04 eV, and 47 formation energies by 0.08 (root mean squares; 3 and 6% of that gap). From each method's conduction edge, 27 two-electron levels of added O, and of N, F or Cl in an O's place, lay on average 0.60 eV higher in r²SCAN than in the RPA with G₀W₀'s edge, and 0.42 higher in HSE06 (20 and 14% of G₀W₀'s gap). DD-PBE0's and HISS's differed from the RPA's by 2 and 4% of it (root mean squares).", "lab_check": "No energy or level of this defect in an amorphous film was compared with a measurement, so those and their trends with composition are unchecked. We found no sound measured energy of a peroxide of In, Ga or Zn. In crystals, the enthalpies of making Li₂O₂, SrO₂ and BaO₂ from their metals' oxides and O₂ were compared with measured ones, at 298 K and with r²SCAN's harmonic modes. HSE06's were too high by 0.29 eV for each added O (a root mean square; 49% of their size), which misses our bar of 0.2 eV, DD-PBE0's by 49%, HISS's by 41% and r²SCAN's by 27%. HSE06's changes between metals were off by 17% of the measured changes, within our bar of 50%. HSE06's gap of amorphous InGaZnO₄ is 21% under measured ones, and DD-PBE0's and HISS's are 8 to 9% over.", "cell": {"atoms": "In48 Ga24 O108", "side_Å": 13.19, "film's_density_g/cm³": 6.44}, "site": "cell 3, site 142, an O that was chosen beside its cell's widest void", "cell's_gap_eV": {"r²SCAN": 1.37, "HSE06": 2.39, "DD-PBE0": 3.17, "HISS": 3.37, "HSE06, relaxed": 2.44}, "calculated_static_permittivity_in_the_correction": 14.8, "charges": [{"charge": "0", "starting_structures": "28, of which 3 shared their charge with a band, or had another spin on the molecule", "it_is": "a triplet O₂ molecule", "bonds": ["O–O at 1.209 Å"], "its_anions": [{"atom": "O", "its_metals_(and_how_many_O_each_has)": "none", "Bader_charge_e": -0.01, "spin": 0.95}, {"atom": "O", "its_metals_(and_how_many_O_each_has)": "none", "Bader_charge_e": -0.12, "spin": 0.84}], "from_the_chosen_site_Å": 2.47, "film's_change": {"furthest_move": "O by 0.66 Å", "move_over_0.5_Å": "2 O", "bonds_broken": "1 Ga–O", "bonds_made": "2 In–O"}, "atoms_within_3.5_Å_xyz": "O -0.26 -0.25 -0.48; O 0.26 0.25 0.48; O 1.80 1.30 -1.41; O -2.45 0.74 0.82; Ga 1.52 -1.31 1.85; Ga -1.55 0.38 2.34; O 0.85 -2.74 0.82; O -0.43 -1.10 2.74; O 2.85 -1.01 0.45; O -0.28 3.02 0.64; O -1.89 -2.40 -0.98; In 1.69 2.74 0.09; Ga 0.62 1.56 -2.76; O -0.89 0.64 -3.05; O 0.99 -1.82 -2.56; In -3.29 -0.87 -0.35; O 1.89 0.21 2.85; In -1.13 -1.49 -2.94", "its_own_atoms'_wavenumbers_cm⁻¹": [1536, 222, 192, 169, 137, 116], "formation_energy_eV": {"r²SCAN": 0.6, "HSE06": 1.02, "DD-PBE0": 0.99, "HISS": 0.82, "HSE06, relaxed": 1.0}, "to_add_for_a_free_energy_eV": {"against": "0.2 bar of O₂", "100 °C": 0.64}}, {"charge": "−1", "starting_structures": "14, of which 1 shared their charge with a band, or had another spin on the molecule", "it_is": "a superoxide ion", "bonds": ["O–O at 1.324 Å"], "its_anions": [{"atom": "O", "its_metals_(and_how_many_O_each_has)": "Ga at 2.10 Å (4 O), Ga at 2.19 Å (5 O)", "Bader_charge_e": -0.5, "spin": 0.35}, {"atom": "O", "its_metals_(and_how_many_O_each_has)": "In at 2.64 Å (5 O)", "Bader_charge_e": -0.31, "spin": 0.56}], "from_the_chosen_site_Å": 2.47, "film's_change": {"furthest_move": "O by 0.66 Å", "move_over_0.5_Å": "3 O", "bonds_broken": "1 Ga–O", "bonds_made": "2 In–O"}, "its_own_atoms'_wavenumbers_cm⁻¹": [1164, 427, 310, 218, 175, 162], "highest_filled_Kohn–Sham_level,_where_it's_over_the_valence_edge_and_lies_at_the_defect,_from_the_conduction_edge_eV": {"r²SCAN": -0.52, "HSE06": -1.68, "DD-PBE0": -2.48, "HISS": -2.79, "HSE06, relaxed": -1.5}, "formation_energy_eV": {"r²SCAN": 0.38, "HSE06": 0.6, "DD-PBE0": 0.23, "HISS": -0.05, "HSE06, relaxed": 0.55}, "of_which_the_images'_correction_in_r²SCAN_eV": 0.08, "to_add_for_a_free_energy_eV": {"against": "0.2 bar of O₂", "100 °C": 0.7}}, {"charge": "−2", "starting_structures": "40", "it_is": "a peroxide ion", "bonds": ["O–O at 1.484 Å"], "its_anions": [{"atom": "O", "its_metals_(and_how_many_O_each_has)": "In at 2.29 Å (5 O)", "Bader_charge_e": -0.64}, {"atom": "O", "its_metals_(and_how_many_O_each_has)": "Ga at 2.05 Å (4 O), Ga at 2.21 Å (5 O), In at 2.22 Å (5 O)", "Bader_charge_e": -0.77}], "from_the_chosen_site_Å": 2.71, "film's_change": {"furthest_move": "In by 1.02 Å", "move_over_0.5_Å": "1 In and 4 O", "bonds_broken": "1 In–O and 1 Ga–O", "bonds_made": "2 In–O"}, "its_own_atoms'_wavenumbers_cm⁻¹": [838, 465, 408, 324, 281, 188], "highest_filled_Kohn–Sham_level,_where_it's_over_the_valence_edge_and_lies_at_the_defect,_from_the_conduction_edge_eV": {"r²SCAN": -0.24, "HSE06": -1.31, "DD-PBE0": -2.1, "HISS": -2.36, "HSE06, relaxed": -1.2}, "formation_energy_eV": {"r²SCAN": 0.74, "HSE06": 0.92, "DD-PBE0": 0.23, "HISS": -0.04, "HSE06, relaxed": 0.84}, "of_which_the_images'_correction_in_r²SCAN_eV": 0.32, "to_add_for_a_free_energy_eV": {"against": "0.2 bar of O₂", "100 °C": 0.75}}], "between_the_charges'_forms_in_r²SCAN_Å": {"0 and −1": 0.3, "0 and −2": 0.5, "−1 and −2": 0.3}, "levels_from_the_conduction_edge_eV": {"(0/−2)": {"r²SCAN": 0.07, "HSE06": -0.05, "DD-PBE0": -0.38, "HISS": -0.43, "HSE06, relaxed": -0.08}, "(0/−1)": {"r²SCAN": -0.23, "HSE06": -0.42, "DD-PBE0": -0.76, "HISS": -0.87, "HSE06, relaxed": -0.46}, "(−1/−2)": {"r²SCAN": 0.37, "HSE06": 0.32, "DD-PBE0": -0.01, "HISS": 0.01, "HSE06, relaxed": 0.29}}, "correlation_energy_U,_the_second_electron's_level_less_the_first's_eV": {"r²SCAN": 0.6, "HSE06": 0.74, "DD-PBE0": 0.75, "HISS": 0.88, "HSE06, relaxed": 0.74}, "stablest_of_these_charges_at_the_conduction_edge,_before_any_hop": {"r²SCAN": "−1", "HSE06": "−1", "DD-PBE0": "−2", "HISS": "−1", "HSE06, relaxed": "−1"}, "those_methods_agree_on_it": false, "notes": ["At charge −2, in r²SCAN, the highest filled level lies over the conduction edge or within 0.3 eV of it, so in a larger cell the band may take its electrons."], "note_on_the_runs": "A run of rough relaxations has up to four, with the time of all and the steps of the longest.", "run_times": ["rough r²SCAN relaxations of a search, in our DFT code, 8 runs (180 to 182 atoms): 47 to 1,895 s each on 8 vCPUs (AMD EPYC, Intel Xeon).", "rough r²SCAN relaxations of a search, in our DFT code, 28 runs (180 to 182 atoms): 116 to 4,363 s each on 4 vCPUs (AMD EPYC, Intel Xeon).", "relaxations with a learned potential, and not DFT, 2 runs (182 atoms): 5 to 8 s each on one shared H100.", "r²SCAN relaxation and single point, in our DFT code (182 atoms): 776 s on 16 vCPUs (Intel Xeon).", "single points in HSE06, DD-PBE0, HISS, with the search for lower states, in our DFT code, 3 runs (182 atoms): 79 to 151 s each on one H100.", "HSE06 relaxation and single point, in our DFT code, 3 runs (182 atoms): 38 to 72 s each on one H100.", "r²SCAN force constants by finite differences, in our DFT code, 4 runs (180 to 182 atoms): 342 to 3,679 s each on 8 vCPUs (AMD EPYC, Intel Xeon).", "r²SCAN relaxation and single point, in our DFT code, 5 runs (180 to 182 atoms): 201 to 563 s each on 8 vCPUs (AMD EPYC).", "the molecule O₂ in each method, in our DFT code (2 atoms): 82 s on one H200.", "single points in HSE06, DD-PBE0, HISS, with the search for lower states, in our DFT code (180 atoms): 2,782 s on 16 vCPUs (Intel Xeon).", "HSE06 relaxation and single point, in our DFT code (180 atoms): 962 s on 16 vCPUs (Intel Xeon).", "single points in r²SCAN, HSE06, DD-PBE0, HISS, with the search for lower states, in our DFT code (180 atoms): 8,134 s on 32 vCPUs (Intel Xeon).", "single points in HSE06, with the search for lower states, in our DFT code (180 atoms): 44 s on one H100."]}